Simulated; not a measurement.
{"formula": "CaPt2Ga2", "space_group": "I4/mmm", "property": "relaxed structure and formation energy", "method": {"name": "r²SCAN", "program": "our DFT code", "known_error": "On alloys and other crystals with few anions or none in our tests, it missed measured formation enthalpies by 0.05 eV per atom and volumes by 1.5% on average. Its competing phases and elements may have used any of our builds. Put on one zero, their energies agreed within 0.13 meV per atom in nine of ten, but about one magnetic run in fifty ended in another state."}, "notes": ["A learned potential took the relaxation's first steps, and DFT finished it. No distortion of lower symmetry was looked for, except any that an order of spins or orbitals brings, so the crystal may be unstable against one.", "The values with spin–orbit coupling rest on a further run, with no atom moved. All the others leave it out. In our tests on six compounds, our DFT code and VASP differed by 0.01 eV per atom on average in the coupling's effect on the formation energy.", "The hull is built from a list of measured and predicted phases of these elements, in the same method. Most of those were relaxed by a learned potential and then loosely by DFT, which in a few left the potential's cell as it was.", "In our tests the cohesive energies of 22 transition metals missed by 0.4 eV per atom on average, and a compound carries its elements' errors in proportion.", "The states at the Fermi level are averaged over about 0.1 eV.", "The formation energy is relative to fcc Ca, fcc Pt and α-Ga."], "values": {"formation_energy_eV_per_atom": -0.889, "energy_above_hull_meV_per_atom": 66, "cohesive_energy_eV_per_atom": 4.71, "band_gap_eV": 0.0, "states_at_fermi_level_per_eV_per_atom": 0.33, "unenhanced_sommerfeld_coefficient_mJ_per_K2_per_mol_of_atoms": 0.78, "density_g_per_cm3": 10.3, "volume_Å3_per_atom": 18.38, "magnetic_order": "none", "formation_energy_with_spin_orbit_eV_per_atom": -0.869, "band_gap_with_spin_orbit_eV": 0.0, "states_at_fermi_level_with_spin_orbit_per_eV_per_atom": 0.31, "dimensions_of_bonding": 3, "is_polar": false, "nearest_neighbours_Å": {"Pt–Ga": 2.51, "Ca–Ga": 3.18}, "neighbours": {"Ca": "8 Ga at 3.18 Å and 8 Pt at 3.40 Å", "Pt": "4 Ga at 2.51 Å, 4 Pt at 2.92 Å and 4 Ca at 3.40 Å [distorted cuboctahedron]", "Ga": "4 Pt at 2.51 Å, 1 Ga at 2.54 Å and 4 Ca at 3.18 Å"}, "lowest_mixture_of_other_formulas": [{"formula": "Ca2Pt3Ga5", "space_group": "Ibam", "share_of_atoms": 0.4, "formation_energy_eV_per_atom": -0.875, "structure_is_by_analogy": true}, {"formula": "Ca2Pt4Ga3", "space_group": "Cmce", "share_of_atoms": 0.36, "formation_energy_eV_per_atom": -0.973, "structure_is_from": "Alexandria"}, {"formula": "CaPt3Ga2", "space_group": "P6/mmm", "share_of_atoms": 0.24, "formation_energy_eV_per_atom": -0.938, "structure_is_from": "OQMD"}], "energy_above_that_mixture_meV_per_atom": 36}, "structure": {"cell": {"a": 4.125, "c": 10.803}, "sites": [["Ca", "2a", 0, 0, 0], ["Pt", "4d", 0, 0.5, 0.25], ["Ga", "4e", 0, 0, 0.3825]], "relaxed_in": "r²SCAN", "before_relaxation": {"source": "a calculated one from the Open Quantum Materials Database", "space_group": "I4/mmm", "cell": {"a": 4.156, "c": 10.886}, "sites": [["Ca", "2a", 0, 0, 0], ["Pt", "4d", 0, 0.5, 0.25], ["Ga", "4e", 0, 0, 0.3831]]}}, "notes_on_the_results": {"notes": ["The crystal lies 66 meV per atom above another structure of this formula, one from OQMD in space group P4/nmm. That structure has a formation energy of −0.955 eV per atom and 18.5 Å³ per atom, and is listed with 10 atoms in its primitive cell. On its own mesh of k-points, that structure's gap is zero in r²SCAN.", "No lower state came from starting with parallel spins."]}, "run_times": {"relaxation_and_ground_state": ["The learned potential PET-MAD, first guess at the structure, which DFT may not use (5 atoms): 10 s on 4 vCPUs (AMD EPYC).", "Our DFT code, r²SCAN single point, 5 runs (5 atoms): from 7 s (128 k-points, spin-polarised) to 13 s (972 k-points) on 4 vCPUs (Intel Xeon), summing to 48 s.", "Our DFT code, r²SCAN relaxation (5 atoms, 400 k-points, 6 steps): 14 s on 4 vCPUs (Intel Xeon).", "Our DFT code, r²SCAN single point with band energies (5 atoms, 512 k-points, bands at 210 k-points): 19 s on 4 vCPUs (Intel Xeon).", "Our DFT code, r²SCAN single point with density of states (5 atoms, 243 k-points, 1,944-point k-mesh for the density of states): 13 s on 4 vCPUs (Intel Xeon).", "Our DFT code, r²SCAN+SOC single point with density of states (5 atoms, 243 k-points, 1,944-point k-mesh for the density of states): 20 s on 16 vCPUs (Intel Xeon).", "Together these used 12 vCPU-minutes."]}}